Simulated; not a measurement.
{"formula": "YCoIn2", "space_group": "Cmcm", "property": "magnetic ground state among collinear orders", "method": {"name": "r²SCAN", "program": "dft", "known_error": "On metals of V to Ni other than oxides and halides in our tests, it told rightly whether a magnet has a net moment or is an antiferromagnet in 82 of 96, made strong magnets' net moments 14% too large on average, and gave moments to 13 of 22 that have no magnetic order. Its competing phases and elements may have used any of our builds. Put on one zero, their energies agreed within 0.13 meV per atom in nine of ten, but about one magnetic run in fifty ended in another state."}, "notes": ["The moments are spins alone, and a site's is that within a sphere whose radius is about 0.4 of its atom's shortest bond.", "r²SCAN puts the magnetic metals Cr, Fe and Co too low in energy beside many of their compounds, so one that has been made can seem unstable, most of all where that element is among its competing phases.", "Plain r²SCAN's moments in the antiferromagnetic metals that we tested were about right where the measured ones are large, but 1 to 2 μB too high where those are about 2 μB or less. Plain r²SCAN also gives moments, small or large, to many metals that have no magnetic order."], "caution": "Some of these results are doubtful; see the notes after them.", "structure": {"cell": {"a": 4.195, "b": 10.739, "c": 7.507}, "sites": [["Y", "4c", 0, 0.0687, 0.25], ["Co", "4c", 0, 0.7834, 0.25], ["In", "8f", 0, 0.3571, 0.0507]], "relaxed_in": "r²SCAN", "starting_structure": "a calculated one from the Alexandria database"}, "values": {"magnetic_order": "antiferromagnetic", "kind_of_order_is_decided_in_this_method": true, "net_moment_μB_per_formula_unit": 0.0, "site_moments_μB": {"Co": [1.52, -1.52]}, "list_of_orders": [{"order": "the ground state's order (spins opposed in none of the Co–Co pairs at 4.21 Å, all at 4.37 Å, all at 5.74 Å and none at 5.96 Å)", "energy_meV_per_magnetic_atom": -9.0}, {"order": "spins opposed in none of the Co–Co pairs at 4.21 Å, half at 4.37 Å, none at 5.74 Å and half at 5.96 Å", "energy_meV_per_magnetic_atom": -2.0}, {"order": "parallel spins", "energy_meV_per_magnetic_atom": 0}, {"order": "spins opposed in all of the Co–Co pairs at 4.21 Å, half at 4.37 Å, half at 5.74 Å and none at 5.96 Å", "energy_meV_per_magnetic_atom": 10.9}]}, "ground_state": {"method": "r²SCAN", "program": "dft", "energy_above_hull_meV_per_atom": 110}, "notes_on_the_results": {"notes": ["By their coarse meshes of k-points, the list's energies can be several meV off.", "Spins are parallel out to 4.19 Å, and opposed in all of the Co–Co pairs at 4.36 Å and in all at 5.76 Å. The spins form alternating (011) layers, 3.1 Å apart.", "This is the lowest state found from 11 collinear starts. The list's distances and energies, per Co, are from rougher runs with fewer k-points, on the structure relaxed from parallel spins. With the two compared states relaxed and with the full k-points, this state lies 11.7 meV per Co below parallel spins. The list leaves out further states, from +11.4 up."]}}